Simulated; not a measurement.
{"series": "Exchange of hydroxide, oxide or water for HF, to give Ta(V) with 1 × fluoride, at a net charge of q", "what_changes": "the net charge q, by protons", "about": "These values are gathered from the members' own records, and the series may have further members that aren't given here. A pair of members is compared in the methods that have both. The methods disagree on it if two put it in opposite orders, each by more than any stated margin, and it's otherwise too close to tell if one is within that margin. Signs are counted likewise. A percentage is null where the mean size is within the margin. Agreement between methods doesn't show that they're right.", "quantities": [{"quantity": "log₁₀ K of exchange, with 12 outer waters", "methods_and_checks": ["Single points in def2-TZVPD and SMD water, with any CCSD(T) in a local approximation (DLPNO) and near its basis limit, on B3LYP-D4's structures and vibrations of the lowest forms that a learned potential proposed, at 25 °C. Any CCSD(T) has ωB97M-V's outer waters. All methods share their arrangements, which scatter by about 6 kJ/mol a solute, so small differences between members may be chance. We found too few measured constants of this sort to check it. As a rough guide, this is the check of our binding constants. Against 553 binding constants that were measured, or follow from measured constants, ωB97M-V's values with 12 outer waters were 2.5 powers of ten off on average (50% of their mean size), with a mean error of +1.8.", "The local approximation can err more for a metal's oxo ions than for other species. On seven such reactions it was within 0.04 eV of canonical CCSD(T) for four, and off by 1.0, 2.2 and 2.3 powers of ten for the rest, the last being for HMnO₄'s pKa with no outer waters, which it puts at −2.0 against the canonical −4.3 (about 50% off)."], "members": [{"member": "q = 0", "note": "[TaO(OH)₃(H₂O)₂] + HF ⇌ [TaF(OH)₄(H₂O)] + H₂O.", "ωB97M-V": 6.5, "PBE0-D3(BJ)": 6.1, "r²SCAN-D4": 6.0}, {"member": "q = −1", "note": "[TaO(OH)₄(H₂O)]⁻ + HF ⇌ [TaF(OH)₅]⁻ + H₂O.", "ωB97M-V": 7.1, "r²SCAN-D4": 6.4}]}, {"quantity": "log₁₀ K of exchange, with no outer waters", "methods_and_checks": ["Single points in def2-TZVPD and SMD water, with any CCSD(T) in a local approximation (DLPNO) and near its basis limit, on B3LYP-D4's structures and vibrations of the lowest forms that a learned potential proposed, at 25 °C. Each species' form was chosen by ωB97M-V, allowing for outer waters, and so needn't be its lowest without them, or in another method. We found too few measured constants of this sort to check it. As a rough guide, this is the check of our binding constants. Against 553 binding constants that were measured, or follow from measured constants, ωB97M-V's values with no outer waters were 9.3 powers of ten off on average (185% of their mean size), with a mean error of +9.3.", "The local approximation can err more for a metal's oxo ions than for other species. On seven such reactions it was within 0.04 eV of canonical CCSD(T) for four, and off by 1.0, 2.2 and 2.3 powers of ten for the rest, the last being for HMnO₄'s pKa with no outer waters, which it puts at −2.0 against the canonical −4.3 (about 50% off)."], "members": [{"member": "q = 0", "note": "[TaO(OH)₃(H₂O)₂] + HF ⇌ [TaF(OH)₄(H₂O)] + H₂O.", "ωB97M-V": 11.1, "PBE0-D3(BJ)": 10.5, "r²SCAN-D4": 11.5, "LC-ωPBE-D3(BJ)": 11.8}, {"member": "q = −1", "note": "[TaO(OH)₄(H₂O)]⁻ + HF ⇌ [TaF(OH)₅]⁻ + H₂O.", "ωB97M-V": 12.0, "PBE0-D3(BJ)": 11.4, "r²SCAN-D4": 12.4, "LC-ωPBE-D3(BJ)": 12.7}]}, {"quantity": "the product's shortest bond from the centre to that ligand, in Å", "methods_and_checks": ["B3LYP-D4 in C-PCM water, with no outer waters. Each species' form was chosen by ωB97M-V, allowing for outer waters, and so needn't be its lowest without them, or in another method."], "members": [{"member": "q = 0", "note": "In [TaF(OH)₄(H₂O)].", "B3LYP-D4": 1.973}, {"member": "q = −1", "note": "In [TaF(OH)₅]⁻.", "B3LYP-D4": 1.981}]}]}